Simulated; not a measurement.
{"formula": "Sb2P4O13", "space_group": "C2/c", "property": "electric field gradients and quadrupole couplings", "method": {"name": "r²SCAN+rVV10", "program": "dft", "known_error": "In our tests on 74 crystals, 83 quadrupole couplings of various elements lay typically 10% from the measured ones, and within 25% four times in five, though small ones can be far off."}, "notes": ["The gradients are for atoms at rest. Vzz is the tensor's principal value of largest size. A coupling is the size of eQVzz/h, for the isotope's tabulated quadrupole moment Q (Stone, IAEA, INDC(NDS)-0833, 2021). A site's number counts its element's sites in the structure's order.", "Spin–orbit coupling is left out, which can move the gradients at and beside Sb. In our tests it moved some heavy elements' by next to nothing, and Bi's in Bi₂Se₃ by over half.", "The remaining notes are on the crystal's structure and ground state.", "The gap in r²SCAN+rVV10 is typically 20 to 30% too narrow, by our tests."], "values": {"sites": {"Sb": {"Vzz_1e21_V_per_m2": -27.1, "asymmetry": 0.15, "Vzz_axis": "at 47° to its shortest bond (to O)", "isotope": "121Sb", "quadrupole_coupling_size_MHz": 356, "highest_NQR_line_MHz": 106}, "P1": {"Vzz_1e21_V_per_m2": -6.9, "asymmetry": 0.61}, "P2": {"Vzz_1e21_V_per_m2": 5.0, "asymmetry": 0.32}, "O1": {"Vzz_1e21_V_per_m2": 13.6, "asymmetry": 0.35, "isotope": "17O", "quadrupole_coupling_size_MHz": 8.44, "highest_NQR_line_MHz": 2.47}, "O2": {"Vzz_1e21_V_per_m2": 7.85, "asymmetry": 0.16, "isotope": "17O", "quadrupole_coupling_size_MHz": 4.86, "highest_NQR_line_MHz": 1.45}, "O3": {"Vzz_1e21_V_per_m2": 13.4, "asymmetry": 0.38, "isotope": "17O", "quadrupole_coupling_size_MHz": 8.29, "highest_NQR_line_MHz": 2.42}, "O4": {"Vzz_1e21_V_per_m2": 11.7, "asymmetry": 0.13, "isotope": "17O", "quadrupole_coupling_size_MHz": 7.24, "highest_NQR_line_MHz": 2.16}, "O5": {"Vzz_1e21_V_per_m2": 12.1, "asymmetry": 0.23, "isotope": "17O", "quadrupole_coupling_size_MHz": 7.51, "highest_NQR_line_MHz": 2.23}, "O6": {"Vzz_1e21_V_per_m2": 10.4, "asymmetry": 0.36, "isotope": "17O", "quadrupole_coupling_size_MHz": 6.43, "highest_NQR_line_MHz": 1.88}, "O7": {"Vzz_1e21_V_per_m2": 9.88, "asymmetry": 0.32, "isotope": "17O", "quadrupole_coupling_size_MHz": 6.12, "highest_NQR_line_MHz": 1.8}}}, "structure": {"cell": {"a": 11.96, "b": 6.713, "c": 13.45, "beta": 107.49}, "sites": [["Sb", "8f", 0.2016, 0.0108, 0.0728], ["P", "8f", 0.0136, 0.3759, 0.3621], ["P", "8f", 0.2266, 0.4905, 0.6612], ["O", "4e", 0, 0.2812, 0.25], ["O", "8f", 0.0042, 0.2162, 0.4343], ["O", "8f", 0.0929, 0.4712, 0.6601], ["O", "8f", 0.118, 0.484, 0.8893], ["O", "8f", 0.2009, -0.0037, 0.7241], ["O", "8f", 0.2442, 0.3245, 0.1034], ["O", "8f", 0.2513, 0.3088, 0.6053]], "relaxed_in": "r²SCAN+rVV10", "starting_structure": "a guess, made by putting other elements into another crystal's structure, and relaxing or resizing it with learned potentials"}, "ground_state": {"method": "r²SCAN+rVV10", "program": "dft", "energy_above_hull_meV_per_atom": 0, "magnetic_order": "none"}, "notes_on_the_results": {"notes": ["Among the atoms of Sb, Vzz lies along 2 different directions.", "By Löwdin's projections, Sb's p orbital along the axis of Vzz holds 0.66 electrons, and the two across it 0.45 each on average. These counts move charge from anions to cations, so they compare only between sites with like neighbours, and to about 0.03 electron. In our tests such counts followed large changes of a gradient, but not always those of about 10%."]}, "run_times": {"this_property": ["r²SCAN+rVV10 single point with electric field gradients (38 atoms, 72 k-points): 21 s on 16 vCPUs (AMD EPYC).", "r²SCAN+rVV10 single point (38 atoms, 72 k-points): 31 s on 16 vCPUs (AMD EPYC).", "Together these used 14 vCPU-minutes."]}}